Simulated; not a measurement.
{"formula": "Sr6As3P", "space_group": "P2_1/c", "property": "band gap under pressure", "method": {"name": "r²SCAN+rVV10, from cells of slightly less and more volume with the shape and atoms relaxed, at 0 K", "program": "dft", "known_error": "In our tests of r²SCAN on nine mostly stiff crystals without moments, the gap's dE/d ln V was on average 1.0 eV from the measured one and its dE/dP 7 meV per GPa, though a soft crystal's error per GPa can be many times that."}, "notes": ["The remaining notes are on the crystal's structure and ground state.", "The gap in r²SCAN+rVV10 is typically 20 to 30% too narrow, by our tests."], "structure": {"cell": {"a": 7.658, "b": 8.133, "c": 13.399, "beta": 124.91}, "sites": [["Sr", "4e", 0.1152, 0.1858, 0.4267], ["Sr", "4e", 0.2419, 0.6904, 0.425], ["Sr", "4e", 0.4006, 0.0782, 0.2527], ["As", "2a", 0, 0, 0], ["As", "4e", 0.2246, 0.0746, 0.7497], ["P", "2d", 0.5, 0, 0.5]], "relaxed_in": "r²SCAN+rVV10", "starting_structure": "a calculated one from the Alexandria database"}, "values": {"gap_slope_with_pressure_meV_per_GPa": 52.3, "gap_slope_with_log_volume_eV": -1.81, "least_direct_gap_slope_with_log_volume_eV": -1.81, "hydrostatic_bulk_modulus_GPa": 34.6}, "ground_state": {"method": "r²SCAN+rVV10", "program": "dft", "energy_above_hull_meV_per_atom": 50, "band_gap_eV": 1.2, "magnetic_order": "none"}, "notes_on_the_results": {"notes": ["With 2% less and more volume (steps of 0.02 in ln V), and the shape and atoms relaxed, the pressure changes by +0.72 and −0.67 GPa, which is a bulk modulus of 34.6 GPa. Each 1% of volume changes a by 0.30%, b by 0.16% and c by 0.48%, and the angles too.", "The r²SCAN+rVV10 gap changes by +35 meV when squeezed and by −37 meV when stretched, so dE/d ln V is −1.81 eV and dE/dP is 52.3 meV per GPa.", "The gap stays direct, so the least direct gap has nearly the same slope."]}, "run_times": {"this_property": ["r²SCAN+rVV10 relaxation in a fixed cell, 9 runs (20 atoms, 60 k-points): from 17 s (1 step) to 34 s (4 steps) on 16 vCPUs (AMD EPYC), summing to 4.2 min.", "r²SCAN+rVV10 single point with band energies, 3 runs (20 atoms, 18 k-points, bands at 47 k-points): 12 to 16 s each on 16 vCPUs (AMD EPYC), summing to 41 s.", "Together these used 78 vCPU-minutes."]}}